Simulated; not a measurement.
{"formula": "RbAuO", "space_group": "I4/mmm", "property": "band gap", "method": {"name": "HSE06, without phonons or spin–orbit coupling, but for the values that name the coupling", "program": "dft", "known_error": "In our tests on 150 semiconductors to which it gave 1 to 4 eV, HSE06 missed the measured gap by 0.3 eV on average, and was up to about 1 eV too narrow in ionic ones."}, "notes": ["The change that spin–orbit coupling makes to the gap is from HSE06 made self-consistent with it.", "In our tests on 16 gaps under 4 eV, HSE06 with the coupling was 0.2 eV narrower than measured on average, and it can be 1 eV narrower in an ionic crystal.", "Coordinates of k are in the reciprocal axes of the conventional cell."], "structure": {"cell": {"a": 9.953, "c": 5.833}, "sites": [["Rb", "8i", 0.3063, 0, 0], ["Au", "8h", 0.3506, 0.3506, 0], ["O", "8j", 0.2116, 0.5, 0]], "relaxed_in": "r²SCAN", "starting_structure": "a calculated one from the Materials Project"}, "values": {"band_gap_eV": 2.73, "gap_type": "indirect", "valence_top_at": "zone-boundary point k = (1, 0, 0)", "conduction_bottom_at": "Γ", "least_direct_gap_eV": 2.8, "least_direct_gap_at": "Γ", "band_gap_with_spin_orbit_eV": 2.65, "least_direct_gap_with_spin_orbit_eV": 2.7}, "ground_state": {"method": "r²SCAN", "program": "dft", "energy_above_hull_meV_per_atom": 0, "band_gap_eV": 1.79, "band_gap_with_spin_orbit_eV": 1.72, "magnetic_order": "none"}, "run_times": {"this_property": ["HSE06 single point with band energies, 2 runs (12 atoms): 17 s (3×3×3 k-mesh, bands at 1 k-point) and 27 s (45 k-points, bands at 4 k-points) on 16 vCPUs (AMD EPYC).", "HSE06+SOC single point with band energies (12 atoms, 3×3×3 k-mesh, bands at 1 k-point): 77 s on 32 vCPUs (AMD EPYC).", "Together these used 53 vCPU-minutes."]}}